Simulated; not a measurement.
{"formula": "VCo5Pt6", "space_group": "Immm", "property": "orbital make-up of the electronic states", "method": {"name": "r²SCAN, with Löwdin's projections of the states", "program": "our DFT code", "known_error": "In our tests on 61 crystals, our DFT code and VASP agreed within 0.05 eV on a centre and 1 point on a share nine times in ten, but another choice of orbitals often changes a share by 10 to 60% of itself, and typically moves a centre by 0.1 eV, or by 0.3 for an early metal's d and 0.7 for a metal's p."}, "notes": ["Our DFT code projects the states on free atoms' orbitals, made orthogonal by Löwdin's method, and our own script averages over energy, so counts and shares are approximate.", "A shell's centre is the mean energy of the middle 80% of its filled states, over all its element's atoms, and its marks are the means around their 10% and 90% points. Its count includes its share of the bonds, so a formally empty shell has one too.", "Energies are from the Fermi level, and states are counted down to −12 eV, or −17 for V 3d. A shell may have gaps between its marks, so its centre is a mean and needn't be a level. Weight in a distant band can pull a mark far out, and the centre too.", "Densities of states are of both spins, and are converged to about 5%, except beside narrow peaks and in dips. Those at the Fermi level are averaged over about 0.1 eV, so beside a steep edge they take in its tail.", "The rest of the states lies in shells that aren't named, such as most elements' outer s, or in no orbital, as between the atoms. Most metals' empty p shells aren't projected on, so their neighbours' counts and shares take in part of that weight.", "These states are calculated without spin–orbit coupling, which would split Pt 5d.", "The remaining notes are on the crystal's structure and ground state.", "r²SCAN puts the magnetic metals Cr, Fe and Co too low in energy beside many of their compounds, so one that has been made can seem unstable, most of all where that element is among its competing phases.", "r²SCAN can give a metal moments that are too large, or that the real one lacks, and can choose the wrong order."], "values": {"filled_shells": {"V 3d": {"electrons_per_atom": 3.8, "centre_eV": -2.53, "lower_mark_eV": -5.7, "upper_mark_eV": -0.4}, "Co 3d": {"electrons_per_atom": 7.6, "centre_eV": -2.71, "lower_mark_eV": -5.1, "upper_mark_eV": -0.7}, "Pt 5d": {"electrons_per_atom": 9.0, "centre_eV": -3.97, "lower_mark_eV": -6.2, "upper_mark_eV": -1.4}}, "states_at_the_fermi_level_per_eV_per_atom": 0.47, "mean_states_per_eV_per_atom_in_ranges_from_the_fermi_level": {"−1.5 to 0 eV": 1.02, "−0.3 to 0 eV": 0.61, "0 to 0.3 eV": 0.57, "0 to 1.5 eV": 0.96}, "shares_at_the_fermi_level_percent": {"Co 3d": 48, "Pt 5d": 23, "V 3d": 13, "the rest": 17}, "states_at_the_fermi_level_per_eV_per_atom_of_its_element": {"V 3d": 0.74, "Co 3d": 0.54, "Pt 5d": 0.21}}, "structure": {"cell": {"a": 3.793, "b": 7.49, "c": 11.426}, "sites": [["V", "2a", 0, 0, 0], ["Co", "2d", 0.5, 0, 0.5], ["Co", "4i", 0, 0, 0.3364], ["Co", "4j", 0.5, 0, 0.1666], ["Pt", "4h", 0, 0.2529, 0.5], ["Pt", "8l", 0, 0.2486, 0.1673]], "relaxed_in": "r²SCAN", "starting_structure": "a calculated one from the Alexandria database"}, "ground_state": {"method": "r²SCAN", "program": "our DFT code", "energy_above_hull_meV_per_atom": 16, "magnetic_order": "ferrimagnetic"}, "notes_on_the_results": {"notes": ["Within 1.5 eV of the Fermi level the density of states, per eV and atom and averaged over about 0.1 eV, is highest (1.53) at −1.35 eV. Within 1.5 eV of the Fermi level it is lowest (0.47) at −0.05 eV."]}, "run_times": {"this_property": ["Our DFT code, r²SCAN single point with density of states (12 atoms, 11×11×11 k-mesh, 19×19×19 k-mesh for the density of states, spin-polarised): 9.3 min on 16 vCPUs (AMD EPYC)."]}}